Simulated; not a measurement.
{"formula": "Sc2RhPt", "space_group": "P4/mmm", "property": "relaxed structure and formation energy", "method": {"name": "r²SCAN", "program": "our DFT code", "known_error": "On alloys and other crystals with few anions or none in our tests, it missed measured formation enthalpies by 0.05 eV per atom and volumes by 1.5% on average. Its competing phases and elements may have used any of our builds. Put on one zero, their energies agreed within 0.13 meV per atom in nine of ten, but about one magnetic run in fifty ended in another state."}, "notes": ["A learned potential took the relaxation's first steps, and DFT finished it. No distortion of lower symmetry was looked for, except any that an order of spins or orbitals brings, so the crystal may be unstable against one.", "The values with spin–orbit coupling rest on a further run, with no atom moved. All the others leave it out. In our tests on six compounds, our DFT code and VASP differed by 0.01 eV per atom on average in the coupling's effect on the formation energy.", "The hull is built from a list of measured and predicted phases of these elements, in the same method. Most of those were relaxed by a learned potential and then loosely by DFT, which in a few left the potential's cell as it was.", "In our tests the cohesive energies of 22 transition metals missed by 0.4 eV per atom on average, and a compound carries its elements' errors in proportion.", "The states at the Fermi level are averaged over about 0.1 eV.", "The formation energy is relative to hcp Sc (ferromagnetic in r²SCAN, unlike the real metal; the moments lower that metal by about 40 meV per Sc atom), fcc Rh and fcc Pt."], "structure": {"cell": {"a": 4.616, "c": 3.219}, "sites": [["Sc", "2e", 0, 0.5, 0.5], ["Rh", "1a", 0, 0, 0], ["Pt", "1c", 0.5, 0.5, 0]], "relaxed_in": "r²SCAN", "before_relaxation": {"source": "a calculated one from the Alexandria database", "space_group": "P4/mmm", "cell": {"a": 4.623, "c": 3.259}, "sites": [["Sc", "2e", 0, 0.5, 0.5], ["Rh", "1a", 0, 0, 0], ["Pt", "1c", 0.5, 0.5, 0]]}}, "values": {"formation_energy_eV_per_atom": -1.177, "energy_above_hull_meV_per_atom": 20, "cohesive_energy_eV_per_atom": 5.97, "band_gap_eV": 0.0, "states_at_fermi_level_per_eV_per_atom": 0.47, "unenhanced_sommerfeld_coefficient_mJ_per_K2_per_mol_of_atoms": 1.1, "density_g_per_cm3": 9.39, "volume_Å3_per_atom": 17.15, "magnetic_order": "none", "formation_energy_with_spin_orbit_eV_per_atom": -1.164, "band_gap_with_spin_orbit_eV": 0.0, "states_at_fermi_level_with_spin_orbit_per_eV_per_atom": 0.47, "dimensions_of_bonding": 3, "is_polar": false, "nearest_neighbours_Å": {"Sc–Pt": 2.81, "Sc–Rh": 2.81}, "neighbours": {"Sc": "4 Rh at 2.81 Å, 4 Pt at 2.81 Å and 6 Sc (2 at 3.22 and 4 at 3.26 Å)", "Rh": "8 Sc at 2.81 Å, 2 Rh at 3.22 Å and 4 Pt at 3.26 Å", "Pt": "8 Sc at 2.81 Å, 2 Pt at 3.22 Å and 4 Rh at 3.26 Å"}, "lowest_mixture_of_other_formulas": [{"formula": "ScPt", "space_group": "Cmcm", "share_of_atoms": 0.5, "formation_energy_eV_per_atom": -1.32, "structure_is_from": "OQMD"}, {"formula": "ScRh", "space_group": "Pm-3m", "share_of_atoms": 0.5, "formation_energy_eV_per_atom": -1.075, "structure_is_from": "the Materials Project"}], "energy_above_that_mixture_meV_per_atom": 20}, "notes_on_the_results": {"notes": ["Another structure of this formula, one from Alexandria in space group P4/mmm too but with its atoms arranged differently, lies 5 meV per atom below the crystal. That structure has a formation energy of −1.182 eV per atom and 17.1 Å³ per atom, and is listed with 4 atoms in its primitive cell. On its own mesh of k-points, that structure's gap is zero in r²SCAN.", "The ScPt in the mixture lies 15 meV per atom below a measured form, which is in space group Pm-3m (COD 1523662).", "No lower state came from starting with parallel or opposed spins."]}, "run_times": {"relaxation_and_ground_state": ["The learned potential PET-MAD, first guess at the structure, which DFT may not use (4 atoms): 11 s on 4 vCPUs (AMD EPYC).", "Our DFT code, r²SCAN single point, 10 runs: from 4 s (4 atoms, 175 k-points, spin-polarised) to 23 s (8 atoms, 256 k-points, spin-polarised, light settings) on 4 vCPUs, summing to 1.9 min.", "Our DFT code, r²SCAN relaxation (4 atoms, 512 k-points, 7 steps): 18 s on 4 vCPUs (Intel Xeon).", "Our DFT code, r²SCAN relaxation (4 atoms, 3,146 k-points, 8 steps): 14 s on 16 vCPUs (AMD EPYC).", "Our DFT code, r²SCAN single point with band energies (4 atoms, 648 k-points, bands at 282 k-points): 20 s on 4 vCPUs (Intel Xeon).", "Our DFT code, r²SCAN single point with density of states (4 atoms, 2,000 k-points): 12 s on 4 vCPUs (AMD EPYC).", "Our DFT code, r²SCAN+SOC single point with density of states (4 atoms, 2,000 k-points): 15 s on 16 vCPUs (AMD EPYC).", "Together these used 19 vCPU-minutes."]}}